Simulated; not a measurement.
{"formula": "Ni8Ge2As", "space_group": "Immm", "property": "Bader charges", "method": {"name": "r²SCAN, with Bader's analysis of the density", "program": "our DFT code", "known_error": "In our tests on over 100 crystals, our DFT code's and VASP's mean charges of an element differed by 0.01 e in the median, and by about 0.3 e at most, in perchlorates, where our DFT code's match a calculation with all the electrons."}, "notes": ["A Bader charge is not an oxidation state: in a salt it's usually smaller, and in an alloy it also counts how the atoms share the space.", "Our own script averages the atoms' charges, and gives any maximum of the density on a bond between two like atoms of a non-metal or metalloid to those atoms.", "Electrons between the atoms, as in an electride, count as an atom's unless the density has a maximum there."], "values": {"mean_charges_e": {"Ni": -0.01, "Ge": 0.13, "As": -0.22}, "mean_basin_volumes_Å3": {"Ni": 11.0, "Ge": 12.7, "As": 14.2}}, "structure": {"cell": {"a": 3.666, "b": 6.464, "c": 10.764}, "sites": [["Ni", "4g", 0, 0.2949, 0], ["Ni", "4i", 0, 0, 0.1515], ["Ni", "8l", 0, 0.2342, 0.3377], ["Ge", "4j", 0.5, 0, 0.3205], ["As", "2b", 0, 0.5, 0.5]], "relaxed_in": "r²SCAN", "starting_structure": "a calculated one from the Alexandria database"}, "ground_state": {"method": "r²SCAN", "program": "our DFT code", "energy_above_hull_meV_per_atom": 70, "magnetic_order": "none"}, "run_times": {"this_property": ["Our DFT code, r²SCAN single point with Bader charges (11 atoms, 800 k-points): 36 s on 16 vCPUs (Intel Xeon)."]}}